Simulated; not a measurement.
{"formula": "MgCu2", "space_group": "Fd-3m", "property": "sound speeds, the Debye temperature, and rough estimates of the thermal conductivity", "method": {"name": "Christoffel's equation for sound, starting from the crystal as relaxed in vdW-DF-cx", "program": "VASP 6.6.1", "run_in": "vdW-DF-cx", "by_quantity": ["Debye temperature, longitudinal speed of sound, transverse speed of sound: vdW-DF-cx, from the elastic constants"], "in_general": "The elastic constants, from strained cells in the ground state's own method, give the speeds and the Debye temperature. Cahill's model gives the conductivity of a glass, and Slack's formula a rough one for the crystal, with no scattering calculated and the anharmonicity guessed from Poisson's ratio. In our test on 51 measured crystals, with r²SCAN's elastic constants, Slack's was typically off by a factor of 2.6, either way. The ground state's own program gives the stresses. Our own scripts fit the elastic constants to them, and apply the published formulas.", "as_run": ["The strained cells have a Gaussian smearing of 0.1 eV, on a k-mesh whose supercell is about 100 Å across."]}, "values": {"longitudinal_sound_speed_of_a_polycrystal_in_km/s": 5.05, "shear_sound_speed_of_a_polycrystal_in_km/s": 2.61, "Debye_mean_of_the_sound_speeds_in_km/s": 2.91, "highest_sound_speed_in_any_direction_in_km/s": 5.22, "lowest_sound_speed_in_any_direction_in_km/s": 2.29, "acoustic_impedance_of_a_polycrystal_in_MRayl": 29.9, "Debye_temperature_from_the_elastic_constants_in_K": 358, "least_lattice_thermal_conductivity_at_300_K_by_Cahill's_model_in_W/(m_K)": 0.88, "lattice_thermal_conductivity_at_300_K_by_Slack's_formula_in_W/(m_K)": null}, "structure": {"origin_choice": 2, "cell": {"a": 6.979}, "sites": [["Mg", "8a", 0.125, 0.125, 0.125], ["Cu", "16d", 0.5, 0.5, 0.5]], "relaxed_in": "vdW-DF-cx", "starting_structure": "a measured one from the Crystallography Open Database"}, "notes_on_the_results": {"notes": ["Sound, from the elastic constants by VASP's vdW-DF-cx: in a polycrystal 5.05 km/s lengthwise and 2.61 in shear, from a bulk modulus of 97.5 GPa, a shear modulus of 40.2 GPa and a density of 5.92 g/cm³. Its acoustic impedance is 29.9 MRayl.", "The three waves' speeds in km/s are 4.84, 2.85 and 2.85 along a. Over all directions they range from 2.29 to 5.22.", "Debye temperature: 358 K, from a mean speed of 2.91 km/s, which is over the single crystal's directions and weights the slowest waves most.", "Cahill's model gives 0.88 W/(m K) at 300 K for the conductivity that its lattice would have as a glass, which is roughly the least that it could have.", "In vdW-DF-cx it is a metal, whose electrons carry and scatter heat, so Slack's estimate is left out.", "The strained cells have a Gaussian smearing of 0.1 eV, on a k-mesh whose supercell is about 100 Å across. A Gaussian smearing of 0.1 eV, as here, can hide a softness that comes from flat bands at the Fermi level, and this calculation tests neither that width nor its k-mesh."]}, "run_times": {"this_calculation": ["The learned potential PET-OMat, finite-difference Hessian to precondition DFT's relaxation, 2 runs (6 atoms): 7 to 8 s each on 4 vCPUs (AMD EPYC).", "VASP, vdW-DF-cx relaxation in a fixed cell for the elastic constants, 2 runs (6 atoms, 21×21×21 k-mesh, 2 steps): 32 to 33 min each on 16 vCPUs.", "Together these used 17 vCPU-hours."]}}